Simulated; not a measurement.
{"formula": "Y8Si3AsTe4", "space_group": "R-3m", "property": "orbital make-up of the electronic states", "method": {"name": "r²SCAN+rVV10, with Löwdin's projections of the states", "program": "our DFT code", "known_error": "In our tests on 61 crystals, our DFT code and VASP agreed within 0.05 eV on a centre and 1 point on a share nine times in ten, but another choice of orbitals often changes a share by 10 to 60% of itself, and typically moves a centre by 0.1 eV, or by 0.3 for an early metal's d and 0.7 for a metal's p."}, "notes": ["Our DFT code projects the states on free atoms' orbitals, made orthogonal by Löwdin's method, and our own script averages over energy, so counts and shares are approximate.", "A shell's centre is the mean energy of the middle 80% of its filled states, over all its element's atoms, and its marks are the means around their 10% and 90% points. Its count includes its share of the bonds, so a formally empty shell has one too.", "Energies are from the Fermi level, and states are counted down to −17 eV. A shell may have gaps between its marks, so its centre is a mean and needn't be a level. Weight in a distant band can pull a mark far out, and the centre too.", "Densities of states are of both spins, and are converged to about 5%, except beside narrow peaks and in dips. Those at the Fermi level are averaged over about 0.1 eV, so beside a steep edge they take in its tail.", "The rest of the states lies in shells that aren't named, such as most elements' outer s, or in no orbital, as between the atoms. Most metals' empty p shells aren't projected on, so their neighbours' counts and shares take in part of that weight.", "The d shell of Y is wide enough to take in part of the neighbours' states, so its weight in the filled states and at the Fermi level can be too high.", "These states are calculated without spin–orbit coupling, which would split Te 5p."], "values": {"filled_shells": {"Y 4d": {"electrons_per_atom": 2.0, "centre_eV": null, "lower_mark_eV": null, "upper_mark_eV": -0.9}, "Si 3p": {"electrons_per_atom": 3.3, "centre_eV": -1.67, "lower_mark_eV": -3.2, "upper_mark_eV": -1.0}, "As 4s": {"electrons_per_atom": 1.5, "centre_eV": -11.02, "lower_mark_eV": -11.0, "upper_mark_eV": -10.7}, "As 4p": {"electrons_per_atom": 4.0, "centre_eV": -2.91, "lower_mark_eV": -4.2, "upper_mark_eV": -1.9}, "Te 5s": {"electrons_per_atom": 1.6, "centre_eV": -12.08, "lower_mark_eV": -12.4, "upper_mark_eV": -11.5}, "Te 5p": {"electrons_per_atom": 4.6, "centre_eV": -3.72, "lower_mark_eV": -4.8, "upper_mark_eV": -2.3}}, "states_at_the_fermi_level_per_eV_per_atom": 0.17, "mean_states_per_eV_per_atom_in_ranges_from_the_fermi_level": {"−1.5 to 0 eV": 0.42, "−0.3 to 0 eV": 0.15, "0 to 0.3 eV": 0.23, "0 to 1.5 eV": 0.39}, "shares_at_the_fermi_level_percent": {"Y 4d": 80, "Si 3p": 8, "Te 5p": 6, "As 4p": 1, "the rest": 4}, "states_at_the_fermi_level_per_eV_per_atom_of_its_element": {"Y 4d": 0.27, "Si 3p": 0.075, "As 4s": 0.001, "As 4p": 0.034, "Te 5s": 0.001, "Te 5p": 0.043}}, "structure": {"cell": {"a": 8.427, "c": 21.16}, "sites": [["Y", "6c", 0, 0, 0.2399], ["Y", "18h", 0.1648, 0.8352, 0.0939], ["Si", "9d", 0.5, 0, 0.5], ["As", "3b", 0, 0, 0.5], ["Te", "3a", 0, 0, 0], ["Te", "9e", 0.5, 0, 0]], "relaxed_in": "r²SCAN+rVV10", "starting_structure": "a calculated one from the Alexandria database"}, "ground_state": {"method": "r²SCAN+rVV10", "program": "our DFT code", "energy_above_hull_meV_per_atom": 0, "magnetic_order": "none"}, "notes_on_the_results": {"notes": ["Part of Y 4d lies far down, among the s bands, which pull its lower mark down to −7.8 eV, and can pull its centre too, which comes out at −2.82 eV, so neither is given as a value.", "Within 1.5 eV of the Fermi level the density of states, per eV and atom and averaged over about 0.1 eV, is highest (1.26) at −1.45 eV. It stays above half of that from −1.83 to −1.12 eV, which reaches beyond those 1.5 eV. Within 1.5 eV of the Fermi level it is lowest (0.070) at −0.50 eV."]}, "run_times": {"this_property": ["Our DFT code, r²SCAN+rVV10 single point with density of states (16 atoms, 5×5×5 k-mesh, 10×10×10 k-mesh for the density of states): 41 s on 16 vCPUs (AMD EPYC)."]}}